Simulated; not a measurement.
{"title": "SiH₃(g) + H* → SiH₄(g), at a surface C atom on H-covered diamond(111)", "sort": "abstraction by a radical", "process": "epitaxy on diamond from the vapour, or its doping, pretreatment or contamination", "equation": "SiH₃(g) + H* → SiH₄(g)", "surface": "H-covered diamond(111): unreconstructed. Each dangling bond bears H. The site is a surface C atom. In the equation, * marks a group on the surface.", "molecules": ["the silyl radical"], "series": [{"series": "abstraction by a radical, as the crystal changes (reaction: SiH₃(g) + H* → SiH₄(g); face: (111); cover of the other sites: H)", "what_changes": "the crystal", "here": "diamond, at a surface C atom"}, {"series": "abstraction by a radical, as the reaction changes (crystal: diamond; face: (111); cover of the other sites: H; at a surface C atom)", "what_changes": "the reaction", "here": "SiH₃(g) + H* → SiH₄(g)"}, {"series": "abstraction by a radical, as the face changes (reaction: SiH₃(g) + H* → SiH₄(g); crystal: diamond; cover of the other sites: H; at a surface C atom)", "what_changes": "the face", "here": "(111)"}], "method": {"slab": "The slab has 6 atomic layers, and was built at the bulk's r²SCAN+rVV10 lattice constants. Its lowest two layers are held, as is the underside's ending of H. The top's reconstruction and cover were chosen, and weren't tested against others. For this record DFT relaxed all but the 48 held atoms of the slab's 128 (C₉₆H₃₂), in a periodic cell of 10.06 by 10.06 Å at 120° (0.88 nm²) that is 22.5 Å high.", "dft": "Plane-wave PAW DFT in our DFT code, with a cutoff of 510 eV (around which the plane waves fade out), a 2×2 mesh of k-points shifted from Γ by 0.5 and 0.5 of a step, Gaussian smearing of 0.02 eV and a dipole correction. Each gas is one molecule in a box, at the same cutoff. Structures were converged on r²SCAN+rVV10's own forces, to 0.03 eV/Å unless a doubt says otherwise, by our optimiser, in which a learned potential only chooses the next point. Each energy is then a single point with a search for lower electronic states, magnetic ones included. The values in HSE06-D3(BJ), rev-vdW-DF2 and RPBE are such single points on r²SCAN+rVV10's structures, and not those methods' own minima or saddles. RPBE has no dispersion term, so can put a state that dispersion binds, as it does a large adsorbed molecule, far too high.", "search": "Paths were searched with the potential PET-MAD (PET-MAD-S 1.6, learned from r²SCAN without spin), with D3(BJ) added. From 1 choice of reacting atoms it relaxed 80 poses with the bonds half made, tried to climb from 8 of them to saddles, and drove the bonds from 10 other starts, and found 5 paths, repeats included. One of the lowest paths was then tried in DFT. Each saddle has a negative curvature in DFT, and was followed down on both sides. A lower path, or another reaction altogether, may exist. Any barrier between the gas and the path's start wasn't searched for in DFT.", "clusters": "A value “on a cluster” is the slab's in HSE06-D3(BJ), plus the named method's less HSE06-D3(BJ)'s on C4H13Si, which is cut from each structure around the reacting atoms, with H on its 9 cut bonds. A gas is its own cluster. Those runs are our DFT code's, all-electron and scalar-relativistic, with the functionals in x2c-TZVPPall with added diffuse functions, and with no counterpoise correction. CCSD(T) is on restricted Hartree–Fock orbitals, with a frozen core and frozen natural orbitals, in x2c-TZVPPall, and MP2 adds the step to x2c-QZVPPall with diffuse functions, without extrapolating. Whatever the cluster leaves out, such as most of a molecule's binding by dispersion, stays the hybrid's. As a test of the cut, the change from r²SCAN+rVV10 to HSE06-D3(BJ) in the barrier differs by 0.00 eV between cluster and slab, or 0% of that value.", "zero_point_terms": "They are harmonic, from the vibrations of 9 atoms at and around the reacting bonds, with all the others held. Each is for r²SCAN+rVV10's own states, and needn't suit a method whose value is between others.", "warnings": "The optimiser's points go through the program's interface for dynamics, which can warn of a trajectory's energy whenever the search jumps to an unrelated structure. A real change of electronic state at a given structure shows against its single point, and is then listed as a doubt."}, "known_errors": ["This sort of step missed our check against measurements. Against 3 measured activation energies for an H atom to take hydrogen from silicon or diamond, with zero-point terms added and the lowest of our mechanisms for each, r²SCAN+rVV10 was off by 0.15 eV on average (131% of their mean size), and too low in each. Most of that error is diamond's, as silicon has almost no barrier.", "In 94 random steps of this kind, a second search with two to four times the tries found a path more than 0.1 eV lower, or one with no barrier, in 6, where barriers averaged 1.0 eV. Six slower ones hadn't ended, and neither search can find a mechanism that wasn't among its routes.", "On our structures, mostly of non-metals, VASP's single points repeated 133 of r²SCAN+rVV10's barriers to 0.008 eV on average (1% of their mean size), and 159 reaction energies to 0.012 eV (1%). A finer k-mesh moved such values by under 0.01 eV on average (under 1%), and by 0.17 eV at most.", "Energies are electronic ones, extrapolated to no smearing, with no zero-point, thermal or entropy terms and no spin–orbit coupling. They hold for this slab and coverage, and the slab's size wasn't varied for this case."], "reacting_bonds": {"site_and_mechanism": "the radical bonds to the H atom", "bonds_to_form": ["Si129–H127"], "bonds_to_break": ["C6–H127"]}, "outcome": "One saddle was found on the path. The path's largest rise is from the path's start to the products apart.", "values": [{"quantity": "barrier", "definition": "The energy of the saddle less that of the path's start.", "eV": {"r²SCAN+rVV10": 0.55, "CCSD(T) on a cluster": 0.79, "HSE06-D3(BJ)": 0.63, "rev-vdW-DF2": 0.53, "RPBE": 0.66, "ωB97M-V on a cluster": 0.73}, "agreement": "The slab's 3 methods with dispersion span 0.10 eV, or 18% of r²SCAN+rVV10's value.", "zero_point_term_to_add_eV": {"r²SCAN+rVV10": -0.16}}, {"quantity": "saddle's energy from the gas", "definition": "The energy of the saddle less that of the reactants apart. It's negative where the saddle lies below the gas's level.", "eV": {"r²SCAN+rVV10": 0.37, "CCSD(T) on a cluster": 0.59, "HSE06-D3(BJ)": 0.4, "rev-vdW-DF2": 0.35, "RPBE": 0.73, "ωB97M-V on a cluster": 0.53}, "agreement": "The slab's 3 methods with dispersion agree on the sign, and span 0.05 eV, or 14% of r²SCAN+rVV10's value. RPBE, without dispersion, has the same sign as r²SCAN+rVV10.", "zero_point_term_to_add_eV": {"r²SCAN+rVV10": -0.13}}, {"quantity": "reverse barrier", "definition": "The energy of the saddle less that of the path's end.", "eV": {"r²SCAN+rVV10": 0.13, "CCSD(T) on a cluster": 0.25, "HSE06-D3(BJ)": 0.12, "rev-vdW-DF2": 0.07, "RPBE": 0.28, "ωB97M-V on a cluster": 0.25}, "agreement": "The slab's 3 methods with dispersion span 0.06 eV, or 46% of r²SCAN+rVV10's value.", "zero_point_term_to_add_eV": {"r²SCAN+rVV10": -0.08}}, {"quantity": "largest rise", "definition": "Each method's own largest rise from one state to a later one, between the reactants and the products, among the states that it calculated. In r²SCAN+rVV10 it's from the path's start to the products apart.", "eV": {"r²SCAN+rVV10": 0.59, "CCSD(T) on a cluster": 0.79, "HSE06-D3(BJ)": 0.7, "rev-vdW-DF2": 0.63, "RPBE": 0.73, "ωB97M-V on a cluster": 0.73}, "agreement": "The slab's 3 methods with dispersion span 0.11 eV, or 19% of r²SCAN+rVV10's value.", "zero_point_term_to_add_eV": {"r²SCAN+rVV10": -0.09}}, {"quantity": "adsorption energy", "definition": "The energy of the path's start less that of the reactants apart. It's negative where the gas binds, before it reacts. Only places near the reacting sites were searched.", "eV": {"r²SCAN+rVV10": -0.18, "CCSD(T) on a cluster": -0.2, "HSE06-D3(BJ)": -0.23, "rev-vdW-DF2": -0.18, "RPBE": 0.07, "ωB97M-V on a cluster": -0.2}, "agreement": "The slab's 3 methods with dispersion agree on the sign, and span 0.05 eV, or 28% of r²SCAN+rVV10's value. RPBE, without dispersion, has the opposite sign to r²SCAN+rVV10.", "zero_point_term_to_add_eV": {"r²SCAN+rVV10": 0.02}}, {"quantity": "reaction energy", "definition": "The energy of the products apart less that of the reactants apart. It's negative where the step releases energy. The surface after was relaxed from this path's end, and may not be in its lowest form.", "eV": {"r²SCAN+rVV10": 0.4, "CCSD(T) on a cluster": 0.5, "HSE06-D3(BJ)": 0.47, "rev-vdW-DF2": 0.44, "RPBE": 0.34, "ωB97M-V on a cluster": 0.44}, "agreement": "The slab's 3 methods with dispersion agree on the sign, and span 0.07 eV, or 17% of r²SCAN+rVV10's value. RPBE, without dispersion, has the same sign as r²SCAN+rVV10.", "zero_point_term_to_add_eV": {"r²SCAN+rVV10": -0.07}}, {"quantity": "reaction energy before anything leaves", "definition": "The energy of the path's end less that of the reactants apart.", "eV": {"r²SCAN+rVV10": 0.24, "CCSD(T) on a cluster": 0.34, "HSE06-D3(BJ)": 0.27, "rev-vdW-DF2": 0.28, "RPBE": 0.45, "ωB97M-V on a cluster": 0.28}, "agreement": "The slab's 3 methods with dispersion agree on the sign, and span 0.04 eV, or 17% of r²SCAN+rVV10's value. RPBE, without dispersion, has the same sign as r²SCAN+rVV10.", "zero_point_term_to_add_eV": {"r²SCAN+rVV10": -0.06}}, {"quantity": "desorption energy of what leaves", "definition": "The energy of the products apart less that of the path's end. It includes the surface's relaxation afterwards, and no barrier to it was searched for.", "eV": {"r²SCAN+rVV10": 0.16, "CCSD(T) on a cluster": 0.16, "HSE06-D3(BJ)": 0.2, "rev-vdW-DF2": 0.16, "RPBE": -0.12, "ωB97M-V on a cluster": 0.17}, "agreement": "The slab's 3 methods with dispersion agree on the sign, and span 0.04 eV, or 25% of r²SCAN+rVV10's value. RPBE, without dispersion, has the opposite sign to r²SCAN+rVV10.", "zero_point_term_to_add_eV": {"r²SCAN+rVV10": -0.01}}], "rate_constants": {"about": "log₁₀ of rates in s⁻¹ over one saddle at one site, by harmonic transition-state theory. Each takes its method's energies, and r²SCAN+rVV10's quantum vibrations of the atoms that the zero-point terms cover, with those under 50 cm⁻¹ raised to that. The spread is that of the methods with dispersion. It isn't the whole error, since tunnelling, other paths, anharmonic motion and the other atoms' entropy are left out. None is given where a barrier is too low for the theory, or from a molecule that the method binds by under 3kT. They haven't been checked against measurements, and aren't rates of growth or etching.", "tables": [{"of": "From the gas over the saddle. It's for a free site and an ideal gas at 1 Torr, and holds while adsorbed molecules mostly desorb again. None is given where they would mostly fill the site.", "rates": [{"celsius": 700, "log10_per_second": {"r²SCAN+rVV10": 2.6, "CCSD(T) on a cluster": 1.5, "HSE06-D3(BJ)": 2.5, "rev-vdW-DF2": 2.7, "RPBE": 0.8, "ωB97M-V on a cluster": 1.8}, "spread_in_decades": 1.2}, {"celsius": 900, "log10_per_second": {"r²SCAN+rVV10": 3.0, "CCSD(T) on a cluster": 2.1, "HSE06-D3(BJ)": 2.9, "rev-vdW-DF2": 3.1, "RPBE": 1.5, "ωB97M-V on a cluster": 2.4}, "spread_in_decades": 1.0}, {"celsius": 1100, "log10_per_second": {"r²SCAN+rVV10": 3.4, "CCSD(T) on a cluster": 2.6, "HSE06-D3(BJ)": 3.3, "rev-vdW-DF2": 3.4, "RPBE": 2.0, "ωB97M-V on a cluster": 2.8}, "spread_in_decades": 0.8}]}]}, "notes": ["Where two minima follow each other on the path, the saddle between them wasn't located. They can differ in conformation or in bonding."], "states": {"about": "All of these are r²SCAN+rVV10's, unless a key names another method. An atom's number is its place in the cell, and a bonded neighbour is any atom within about 1.3 times the sum of the covalent radii, which at a saddle can be a mere contact. Energies count from the surface before the step, with any arriving gas far away. An imaginary wavenumber is from DFT's curvature along a direction that the optimiser's model gave, so its size is a lower limit. Stiff vibrations are the harmonic ones above 1300 cm⁻¹, of the atoms around the reacting bonds alone. Atoms' moments are Hirshfeld's. A slab's gap and edges are those of the whole thin slab at its k-points, surface states and underside included, so they aren't the material's own. Those points omit Γ, so they can overstate even the slab's gap, and serve only to compare states. Where a molecule has no bound empty level, its LUMO is a state of its box. The dipole is the whole cell's, and is positive where its positive end is on top.", "in_order": [{"state": "the surface before the step", "is": "a minimum", "lengths_Å": {"C6–H127": 1.1}, "stiff_vibrations_per_cm": [1315, 1317, 2924], "bonded_neighbours_Å": {"C6": "H127 1.10, C18 1.53, C23 1.53, C22 1.53", "H127": "C6 1.10"}, "bader_charges_e": {"C6": 0.02, "H127": -0.04}, "gap_eV": {"r²SCAN+rVV10": 3.37, "HSE06-D3(BJ)": 3.78}, "band_edges_from_the_vacuum_eV": {"r²SCAN+rVV10": {"highest_filled": -3.98, "lowest_empty": -0.61}, "HSE06-D3(BJ)": {"highest_filled": -4.41, "lowest_empty": -0.63}}, "dipole_e_Å": -0.06}, {"state": "the arriving gas", "is": "a molecule of SiH₃", "stiff_vibrations_per_cm": [2203, 2240, 2241], "bonded_neighbours_Å": {"Si129": "H132 1.48, H130 1.48, H131 1.48"}, "bader_charges_e": {"Si129": 2.07}, "moments_muB": {"molecule": 1.0, "Si129": 0.86}, "homo_lumo_gap_eV": {"r²SCAN+rVV10": 2.72, "HSE06-D3(BJ)": 3.07}}, {"state": "the path's start", "is": "a minimum", "energy_eV": -0.18, "lengths_Å": {"Si129–H127": 2.74, "C6–H127": 1.11}, "stiff_vibrations_per_cm": [1302, 1304, 2192, 2228, 2228, 2883], "bonded_neighbours_Å": {"C6": "H127 1.11, C18 1.53, C22 1.53, C23 1.53", "H127": "C6 1.11", "Si129": "H131 1.48, H130 1.48, H132 1.48"}, "bader_charges_e": {"C6": 0.02, "H127": -0.05, "Si129": 2.06, "sum over the atoms from the gas": -0.01}, "moments_muB": {"cell": 1.0, "Si129": 0.78}, "gap_eV": {"r²SCAN+rVV10": 1.02, "HSE06-D3(BJ)": 1.52}, "dipole_e_Å": -0.1}, {"state": "intermediate 1", "is": "a minimum", "energy_eV": -0.17, "lengths_Å": {"Si129–H127": 2.71, "C6–H127": 1.11}}, {"state": "the saddle", "is": "a saddle", "energy_eV": 0.37, "lengths_Å": {"Si129–H127": 1.63, "C6–H127": 1.6}, "angles_deg": {"C6–H127–Si129": 180}, "imaginary_wavenumber_per_cm": 760, "stiff_vibrations_per_cm": [2187, 2201, 2202], "bonded_neighbours_Å": {"C6": "C23 1.50, C22 1.50, C18 1.50", "H127": "Si129 1.63", "Si129": "H131 1.49, H130 1.49, H132 1.49, H127 1.63"}, "bader_charges_e": {"C6": -0.09, "H127": -0.46, "Si129": 2.52}, "moments_muB": {"cell": 1.0, "C6": 0.41, "Si129": 0.23}, "gap_eV": {"r²SCAN+rVV10": 1.61, "HSE06-D3(BJ)": 2.19}, "dipole_e_Å": -0.28}, {"state": "the path's end", "is": "a minimum", "energy_eV": 0.24, "lengths_Å": {"Si129–H127": 1.49, "C6–H127": 2.45}, "stiff_vibrations_per_cm": [2145, 2224, 2226, 2227], "bonded_neighbours_Å": {"C6": "C23 1.50, C22 1.50, C18 1.50", "H127": "Si129 1.49", "Si129": "H131 1.48, H130 1.48, H132 1.48, H127 1.49"}, "bader_charges_e": {"C6": -0.08, "H127": -0.68, "Si129": 2.74}, "moments_muB": {"cell": 1.0, "C6": 0.56}, "gap_eV": {"r²SCAN+rVV10": 2.24, "HSE06-D3(BJ)": 2.93}, "dipole_e_Å": -0.17}, {"state": "the surface after the step", "is": "a minimum", "bonded_neighbours_Å": {"C6": "C23 1.50, C22 1.50, C18 1.50"}, "bader_charges_e": {"C6": -0.1}, "moments_muB": {"cell": 1.0, "C6": 0.59}, "gap_eV": {"r²SCAN+rVV10": 2.29, "HSE06-D3(BJ)": 3.02}, "band_edges_from_the_vacuum_eV": {"r²SCAN+rVV10": {"highest_filled": -4.1, "lowest_empty": -1.81}, "HSE06-D3(BJ)": {"highest_filled": -4.49, "lowest_empty": -1.48}}, "dipole_e_Å": -0.12}, {"state": "the leaving gas", "is": "a molecule of SiH₄", "lengths_Å": {"Si129–H127": 1.48}, "stiff_vibrations_per_cm": [2238, 2242, 2243, 2243], "bonded_neighbours_Å": {"H127": "Si129 1.48", "Si129": "H132 1.48, H131 1.48, H130 1.48, H127 1.48"}, "bader_charges_e": {"H127": -0.69, "Si129": 2.77}, "homo_lumo_gap_eV": {"r²SCAN+rVV10": 8.81, "HSE06-D3(BJ)": 9.02}}]}, "structures": {"about": "Positions in Å of the reacting groups and the atoms that hold them, with the vacuum along +z. The slab is periodic in its plane, so two bonded atoms may be printed a cell apart. The minima and saddles are r²SCAN+rVV10's.", "the path's start": "C6 2.52 2.90 11.67; C18 2.52 1.45 11.19; C22 1.26 3.63 11.19; C23 3.77 3.63 11.19; H127 2.52 2.90 12.78; Si129 2.50 2.92 15.52; H130 1.17 3.53 15.25; H131 3.59 3.89 15.25; H132 2.58 2.40 16.91", "the saddle": "C6 2.52 2.90 11.61; C18 2.52 1.45 11.20; C22 1.26 3.63 11.20; C23 3.77 3.63 11.20; H127 2.51 2.90 13.21; Si129 2.51 2.90 14.84; H130 1.23 3.48 15.35; H131 3.64 3.71 15.36; H132 2.63 1.51 15.35", "the path's end": "C6 2.52 2.90 11.58; C18 2.52 1.46 11.21; C22 1.26 3.63 11.21; C23 3.77 3.63 11.21; H127 2.52 2.92 14.03; Si129 2.50 2.93 15.51; H130 1.22 3.51 16.00; H131 3.63 3.74 16.02; H132 2.63 1.54 16.02"}, "run_times": ["relaxations with the learned potential PET-MAD and D3(BJ) (128 atoms): 24 s on 8 vCPUs (AMD EPYC).", "search for the step's paths with the learned potential PET-MAD and D3(BJ) (132 atoms): 756 s on 16 vCPUs (Intel Xeon).", "r²SCAN+rVV10 relaxation in our DFT code, with the learned potential PET-MAD choosing the steps, 5 runs (127 to 132 atoms): 32 to 236 s each on 16 vCPUs (AMD EPYC, Intel Xeon).", "r²SCAN+rVV10 single point in our DFT code, with a search for lower electronic states, 9 runs (127 to 132 atoms): 52 to 192 s each on 16 vCPUs (AMD EPYC, AMD EPYC 9755, Intel Xeon, Intel Xeon 6975P-C).", "r²SCAN+rVV10 relaxation of a molecule in our DFT code, with the learned potential PET-MAD choosing the steps, 2 runs (4 to 5 atoms): 36 to 41 s each on 8 vCPUs (AMD EPYC, Intel Xeon).", "r²SCAN+rVV10 single point of a molecule in our DFT code, with a search for lower electronic states, 2 runs (4 to 5 atoms): 18 to 34 s each on 8 vCPUs (AMD EPYC, AMD EPYC 9755).", "r²SCAN+rVV10 search for saddles and their ends in our DFT code, with the learned potential PET-MAD choosing the steps (132 atoms): 1,280 s on 16 vCPUs (Intel Xeon).", "rev-vdW-DF2 single point of a molecule in our DFT code, with a search for lower electronic states, 2 runs (4 to 5 atoms): 13 to 17 s each on 8 vCPUs (AMD EPYC).", "RPBE single point of a molecule in our DFT code, with a search for lower electronic states, 2 runs (4 to 5 atoms): 8 to 10 s each on 8 vCPUs (AMD EPYC).", "HSE06-D3(BJ) single point of a molecule in our DFT code, with a search for lower electronic states, 2 runs (4 to 5 atoms): 10 to 19 s each on 8 vCPUs (AMD EPYC, AMD EPYC 9755).", "rev-vdW-DF2 single point in our DFT code, with a search for lower electronic states (128 atoms): 34 s on 16 vCPUs (AMD EPYC).", "RPBE single point in our DFT code, with a search for lower electronic states (128 atoms): 23 s on 16 vCPUs (AMD EPYC).", "HSE06-D3(BJ) single point in our DFT code, with a search for lower electronic states (128 atoms): 16 s on one H200.", "rev-vdW-DF2 single points on 4 structures in our DFT code, with a search for lower electronic states (132 atoms): 316 s on 16 vCPUs (Intel Xeon).", "RPBE single points on 4 structures in our DFT code, with a search for lower electronic states (132 atoms): 302 s on 16 vCPUs (AMD EPYC 9755).", "HSE06-D3(BJ) single points on 4 structures in our DFT code, with a search for lower electronic states (132 atoms): 55 s on one H100.", "r²SCAN+rVV10 force constants by finite differences in our DFT code, 5 runs (127 to 132 atoms): 142 to 1,093 s each on 16 vCPUs (AMD EPYC, AMD EPYC 9755, Intel Xeon).", "r²SCAN+rVV10 force constants by finite differences in our DFT code, 2 runs (4 to 5 atoms): 109 to 122 s each on 8 vCPUs (AMD EPYC, Intel Xeon).", "single points of a molecule or a capped cluster in HSE06-D3(BJ), ωB97M-V, r²SCAN+rVV10, in a triple-zeta basis, in our DFT code, 7 runs (4 to 18 atoms): 3 to 17 s each on 8 vCPUs (AMD EPYC).", "CCSD(T) of a molecule or a capped cluster in a triple-zeta basis, with MP2 in a quadruple-zeta one, in our DFT code, 7 runs (4 to 18 atoms): 4 to 241 s each on 8 vCPUs (AMD EPYC)."]}